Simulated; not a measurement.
{"film": "amorphous In–Ga–Zn oxide (In:Ga:Zn = 2:3:1)", "defect": "an oxygen vacancy", "method": "Plane-wave PAW DFT in VASP 6.6.1, with the potentials In_d, Ga_d_GW, Zn, O and H, at 450 eV, in a periodic amorphous cell of about 72 metal atoms, made self-consistent at the one k-point (¼, ¼, ¼). Each run begins with a rough one in PBEsol, which in a charged cell gives a BRMIX warning, as it starts from neutral atoms. Every run is a single point at a structure that r²SCAN relaxed in our DFT code, in a cell that a learned potential had quenched. A defect's structure is a minimum from a search about one site. It needn't be the lowest there, nor its charge the stable one. The cell has one defect for about 100 O, and a uniform background cancels any charge. Its O are matched to the perfect film's by the least movement, which also names any vacant site, and a distance from the defect is from the nearest of that site and its H. r²SCAN and LAK are meta-GGAs, and HSE06 is a screened hybrid. A hyperfine coupling, as ESR or ENDOR sees it, is between the cell's one unpaired electron and a nucleus, with the atoms at rest, scalar relativity and no spin–orbit coupling. It has an isotropic (Fermi contact) part and a dipolar one, and its principal values include both. The core's polarisation is included for O, and left out for the metals. The nuclear g-factors are 5.586 for ¹H, −0.758 for ¹⁷O, 1.231 for ¹¹⁵In, 1.344 for ⁶⁹Ga and 0.350 for ⁶⁷Zn, from PySCF's table. An atom's spin is that within its own sphere, so the atoms' spins add up to less than one, and H's small sphere holds only about 37% of a neutral H atom's. The spread is the share of the atoms over which the spin lies, by the participation ratio of their spins' sizes. The pattern's standard deviation is that in field of all the ESR lines together, resolved splittings included, from the couplings of all the cell's In, Ga and H, taken as those isotopes, over all directions, at a g of 2 and in a much greater field. It isn't one line's width, and where one nucleus gives most of it, ESR may see separate lines. In, Ga and Zn count as bonded to O within 2.65, 2.35 and 2.5 Å, and to H within 2.45, 2.2 and 2.25, and H to O within 1.3.", "film's_making": "The film is modelled by 8 cubic, periodic and stoichiometric cells of 174 atoms, with no surface and no hydrogen of their own. A learned potential cooled each from a melt, at 10 K/ps from 1,900 to 700 K, at no pressure. r²SCAN relaxed the cells to zero pressure, though a cube keeps a shear stress of about 1 GPa, and aged them: it put a vacancy (neutral, and +2) or a proton at each O, or a hydride beside each metal atom, relaxed, undid that and relaxed again, and kept any form that was over 0.04 eV lower with no O–O or metal–metal bond. A wider search can still find lower ones. A sputtered or ALD film isn't made so, and its structure may differ.", "known_errors": "Such a form is almost never the stable one, and many sites have none. Of about 2,100, 99% lay over the mean of the two neighbouring charges in HSE06, and a neutral H atom by 1.7 to 3.2 eV. In eight small radicals in r²SCAN, each element's largest principal values were on average within 3% of those of PySCF with all electrons. In another, whose spin lies in a p orbital of O, r²SCAN's isotropic part there was 50% too large, and HSE06's 4%. At a Zn with spin in its d shell, the core's term that is left out can exceed the isotropic coupling. In six defects' cells in r²SCAN, four k-points moved the largest isotropic coupling by at most 3%, though in three the gap closed, so a larger cell, which wasn't tried, might not hold the electron so. LAK's and HSE06's values are at r²SCAN's structure, and would differ at their own. No second code has repeated a film.", "lab_check": "Against the largest principal values at ten nuclei, of interstitial Zn in ZnSe, H in CaF₂, muonium in MgO and the radicals ZnH, GaO and InO, HSE06's median miss was 5%, with eight within 30%, which passes our bars of 15% and three quarters. r²SCAN's was 5%, and LAK's 6%. But the only Ga and In among them, in GaO and InO, were 46 and 68% too small in HSE06, 30 and 44% in r²SCAN, and 10 and 12% in LAK. We found no measured coupling of a vacancy, or in a film.", "series": "Hyperfine couplings: oxygen vacancies in amorphous In–Ga–Zn oxide (In:Ga:Zn = 2:3:1)", "cell": {"name": "cell 4, site 168", "atoms_with_no_defect": "In24 Ga36 Zn12 O102", "side_Å": 13.04, "film's_density_g/cm³": 5.81}, "charge": "+1", "metals_about_the_vacant_site_in_the_perfect_film": "In2Ga", "atoms_within_4_Å_of_the_defect_or_described_below,_by_their_numbers_in_this_cell,_xyz_in_Å": "the vacant site: 0.00 0.00 0.00; In 21: 1.15 0.88 0.92; Ga 50: -0.32 -1.73 0.19; O 170: -1.30 1.21 1.11; O 126: -1.89 -1.44 -0.69; In 7: -2.25 0.81 -0.76; O 114: 1.57 1.92 -0.93; O 72: -1.04 1.26 -2.33; Ga 30: 0.80 1.19 -2.47; O 140: 0.88 -2.78 -0.60; O 141: -0.91 -2.07 1.97; Zn 64: -1.77 -0.18 2.43; O 82: 1.20 -0.53 -2.98; O 100: 2.89 -0.18 1.51; Zn 61: 2.02 -2.09 -2.06; O 81: 1.90 2.16 2.32; O 104: -0.32 0.24 3.67; O 148: 3.54 -1.39 -1.17; In 19: -1.83 3.26 1.84; Zn 66: 1.18 -4.66 -0.57", "electrons": "one more than O²⁻, OH⁻, H⁻ and H₂ need", "spin's_spread": {"r²SCAN": 0.053, "LAK": 0.053, "HSE06": 0.047}, "atom_with_the_most_spin_in_its_sphere": {"r²SCAN": "In 21", "LAK": "In 21", "HSE06": "In 21"}, "nuclei,_which_are_any_H_and_the_atoms_with_the_most_spin_or_contact_density": [{"nucleus": "¹¹⁵In of atom 21", "neighbours": "O at 2.04, 2.12, 2.16 and 2.49 Å; nearest metal Ga at 3.09 Å", "from_the_defect_Å": 1.72, "in_the_perfect_film": "O at 2.01, 2.02, 2.05 and 2.10 Å; nearest metal In at 3.23 Å", "moved_from_there_Å": 0.43, "spin_in_s,_p_and_d": {"r²SCAN": "0.071 0.056 0.007", "LAK": "0.074 0.061 0.005", "HSE06": "0.082 0.058 0.008"}, "isotropic_coupling_MHz": {"r²SCAN": 2129, "LAK": 2060, "HSE06": 2281}, "principal_values_MHz": {"r²SCAN": [2066, 2066, 2253], "LAK": [1992, 1995, 2193], "HSE06": [2211, 2215, 2417]}}, {"nucleus": "⁶⁹Ga of atom 50", "neighbours": "O at 1.78, 1.82 and 1.91 Å; nearest metal In at 3.09 Å", "from_the_defect_Å": 1.77, "in_the_perfect_film": "O at 1.79, 1.82, 1.83 and 1.95 Å; nearest metal Ga at 3.13 Å", "moved_from_there_Å": 0.13, "spin_in_s,_p_and_d": {"r²SCAN": "0.037 0.069 0.014", "LAK": "0.037 0.068 0.014", "HSE06": "0.038 0.071 0.015"}, "isotropic_coupling_MHz": {"r²SCAN": 694, "LAK": 697, "HSE06": 685}, "principal_values_MHz": {"r²SCAN": [642, 647, 793], "LAK": [641, 646, 805], "HSE06": [633, 637, 785]}}, {"nucleus": "¹⁷O of atom 100", "neighbours_(and_how_many_O_each_metal_has)": "Ga at 1.84 Å (4 O), In at 2.12 Å (4 O), In at 2.24 Å (6 O)", "from_the_defect_Å": 3.26, "in_the_perfect_film": "Ga at 1.84 Å (4 O), In at 2.05 Å (4 O), In at 2.20 Å (6 O)", "moved_from_there_Å": 0.26, "spin_in_s,_p_and_d": {"r²SCAN": "0.005 0.076 0.000", "LAK": "0.006 0.078 0.000", "HSE06": "0.006 0.075 0.000"}, "isotropic_coupling_MHz": {"r²SCAN": -45.4, "LAK": -48.4, "HSE06": -45.2}, "principal_values_MHz": {"r²SCAN": [-30.9, -30.9, -74.4], "LAK": [-34.4, -34.8, -76.1], "HSE06": [-30.7, -30.8, -74.2]}}, {"nucleus": "¹⁷O of atom 170", "neighbours_(and_how_many_O_each_metal_has)": "Zn at 1.97 Å (4 O), In at 2.13 Å (5 O), In at 2.25 Å (6 O), In at 2.49 Å (4 O)", "from_the_defect_Å": 2.1, "in_the_perfect_film": "Zn at 1.88 Å (4 O), In at 2.07 Å (5 O), In at 2.09 Å (6 O)", "moved_from_there_Å": 0.82, "spin_in_s,_p_and_d": {"r²SCAN": "0.009 0.069 0.000", "LAK": "0.009 0.070 0.000", "HSE06": "0.010 0.067 0.000"}, "isotropic_coupling_MHz": {"r²SCAN": -82, "LAK": -83, "HSE06": -85}, "principal_values_MHz": {"r²SCAN": [-68, -69, -108], "LAK": [-71, -71, -108], "HSE06": [-72, -72, -112]}}, {"nucleus": "⁶⁷Zn of atom 66", "neighbours": "O at 1.91, 1.97, 2.03, 2.09 and 2.47 Å; nearest metal In at 2.91 Å", "from_the_defect_Å": 4.85, "in_the_perfect_film": "O at 1.88, 1.97, 2.05, 2.08 and 2.50 Å; nearest metal In at 2.91 Å", "moved_from_there_Å": 0.02, "spin_in_s,_p_and_d": {"r²SCAN": "0.003 0.003 0.002", "LAK": "0.004 0.004 0.002", "HSE06": "0.003 0.003 0.001"}, "isotropic_coupling_MHz": {"r²SCAN": 15.1, "LAK": 14.9, "HSE06": 13.4}, "principal_values_MHz": {"r²SCAN": [14.0, 14.4, 16.9], "LAK": [13.8, 14.1, 16.7], "HSE06": [12.5, 12.7, 14.8]}}, {"nucleus": "¹¹⁵In of atom 19", "neighbours": "O at 2.10, 2.11, 2.15, 2.25, 2.29 and 2.63 Å; nearest metal Ga at 3.12 Å", "from_the_defect_Å": 4.17, "in_the_perfect_film": "O at 2.07, 2.12, 2.12, 2.21 and 2.24 Å; nearest metal Ga at 3.09 Å", "moved_from_there_Å": 0.16, "spin_in_s,_p_and_d": {"r²SCAN": "0.003 0.003 0.001", "LAK": "0.003 0.003 0.001", "HSE06": "0.003 0.003 0.001"}, "isotropic_coupling_MHz": {"r²SCAN": 82.7, "LAK": 71.7, "HSE06": 70.8}, "principal_values_MHz": {"r²SCAN": [78.0, 79.2, 91.0], "LAK": [66.9, 68.0, 80.2], "HSE06": [66.3, 67.1, 79.0]}}], "ESR_pattern's_standard_deviation_mT": {"whole": {"r²SCAN": 220.6, "LAK": 213.6, "HSE06": 236.0}, "without_the_nucleus_that_adds_most": {"r²SCAN": 29.3, "LAK": 29.2, "HSE06": 28.6}}, "run_times": ["r²SCAN single point with spin, and hyperfine couplings, in VASP (173 atoms): 2,024 s on 16 vCPUs (AMD EPYC).", "LAK single point with spin, and hyperfine couplings, in VASP (173 atoms): 2,785 s on 16 vCPUs (AMD EPYC).", "HSE06 single point with spin, and hyperfine couplings, in VASP (173 atoms): 4,586 s on 32 vCPUs (AMD EPYC)."]}